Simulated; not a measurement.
{"formula": "Ni0.75Co0.25TiO3", "space_group": "R-3", "property": "random alloy", "of": {"alloy": "Ni1-xCoxTiO3", "x": 0.25}, "method": {"name": "r²SCAN+U (U = 2.3 eV on Co, 2.4 eV on Ni and 1.4 eV on Ti) on a special quasirandom cell of 80 atoms, at 0 K and without the entropy of mixing; the gap is HSE06's without spin–orbit coupling, from that cell's highest filled level to its lowest empty one", "program": "The DFT code, and icet 4.0 for the arrangement", "known_error": "In our tests on 44 magnetic insulators of 3d metals, HSE06 missed the measured gap, mostly an edge of absorption, by 0.7 eV on average, and was usually too wide."}, "notes": ["The gap is that of one small arrangement, whose outermost levels may lie on a few atoms, so it can differ in a larger cell.", "In our tests two codes' mixing energies differed by up to 1.3 meV per atom, which here would be 0.03 eV in the interaction parameter.", "r²SCAN+U can choose the wrong magnetic order for an end member, or give one to a crystal that really has none.", "The cell holds only 4 Co atoms, so it is a rough stand-in for a random alloy.", "The distances are means over each shared site's 6 nearest atoms.", "The formation energy is relative to Co's fitted energy, Ni's fitted energy, Ti's fitted energy and O₂'s fitted energy."], "values": {"band_gap_eV": 3.73, "mixing_energy_meV_per_atom": 0.9, "interaction_parameter_eV_per_shared_site": 0.023, "formation_energy_eV_per_atom": -2.488, "net_spin_moment_μB_per_atom": 0.0, "mean_sizes_of_spin_moments_in_atomic_spheres_μB": {"Co": 2.58, "Ni": 1.69, "O": 0.05}, "density_g_per_cm3": 5.04, "volume_Å3_per_atom": 10.18, "volume_above_vegards_law_percent": 0.0, "mean_nearest_neighbour_distances_Å": {"Ni–O": 2.08, "Co–O": 2.11}}, "structure": {"cell": {"a": 5.052, "c": 13.816}, "sites": [[{"Ni": 0.75, "Co": 0.25}, "6c", 0, 0, 0.148], ["Ti", "6c", 0, 0, 0.3557], ["O", "18f", 0.0168, 0.7025, 0.2535]], "relaxed_in": "r²SCAN+U", "starting_structure": "one between the relaxed NiTiO3 and CoTiO3, both begun in the structure of NiTiO3, which is a measured one from the Crystallography Open Database"}, "ground_state": {"method": "r²SCAN+U", "program": "dft", "energy_above_hull_meV_per_atom": 1}, "notes_on_the_results": {"notes": ["The cell's spins were started in the antiferromagnetic order that was found for NiTiO3, with its ions' orbitals filled as in the end members. No other start was tried, so a lower state may exist, and a real alloy's spins may be disordered. The mixing energy is taken from each end member's own lowest state, which for CoTiO3 is antiferromagnetic.", "The search for the arrangement kept half of the Co atoms on the sites of each direction of spin, as a random alloy has them on average.", "The structure is the supercell's average, in NiTiO3's symmetry, and the atoms lie up to 0.07 Å from its sites. A learned potential took the relaxation's first steps, and DFT finished it."]}, "run_times": {"this_property": ["r²SCAN+U single point, 8 runs: from 5 s (10 atoms, 98 k-points, spin-polarised) to 11 s (20 atoms, 49 k-points, spin-polarised, light settings) on 4 vCPUs, summing to 67 s.", "r²SCAN+U single point, 8 runs (spin-polarised): from 6 s (20 atoms, 64 k-points, light settings) to 15 min (80 atoms, 60 k-points) on 16 vCPUs, summing to 16 min.", "r²SCAN+U relaxation (10 atoms, 98 k-points, spin-polarised, 7 steps): 17 s on 4 vCPUs (Intel Xeon Platinum 8488C).", "r²SCAN+U relaxation (80 atoms, 3×3×3 k-mesh, spin-polarised, 5 steps): 9.3 min on 16 vCPUs (Intel Xeon).", "r²SCAN+U single point with band energies, 4 runs (spin-polarised): from 12 s (20 atoms, 256 k-points, bands at 46 k-points) to 12 min (80 atoms, 60 k-points, bands at 15 k-points) on 16 vCPUs, summing to 29 min.", "r²SCAN+U single point with band energies, 2 runs (20 atoms, 256 k-points, spin-polarised): 3 s (bands at 31 k-points) and 3 s (bands at 30 k-points) on one H100 GPU.", "The learned potential PET-OMat, first guess at the structure, which DFT may not use (10 atoms): 10 s on 4 vCPUs (AMD EPYC).", "r²SCAN+U single point, 12 runs: from 6 s (10 atoms, 98 k-points, light settings) to 12 s (20 atoms, 32 k-points, spin-polarised, light settings) on 4 vCPUs (AMD EPYC), summing to 1.8 min.", "r²SCAN+U single point, 7 runs (spin-polarised): from 8 s (20 atoms, 54 k-points, light settings) to 14 s (20 atoms, 256 k-points) on 16 vCPUs (AMD EPYC), summing to 69 s.", "r²SCAN+U search for the lowest filling of the orbitals, 2 runs (spin-polarised, light settings): 10 s (20 atoms, 16 k-points) and 26 s (10 atoms, 3×3×3 k-mesh) on 4 vCPUs (AMD EPYC).", "r²SCAN+U relaxation (10 atoms, 98 k-points, spin-polarised, 6 steps): 9 s on 16 vCPUs (AMD EPYC).", "r²SCAN+U single point with band energies, 2 runs (20 atoms, 256 k-points, spin-polarised): 14 s (bands at 14 k-points) and 19 s (bands at 46 k-points) on 16 vCPUs (AMD EPYC).", "The learned potential PET-OMat, relaxations of the shaken end members, with the choice of their supercell (80 atoms): 33 s on 4 vCPUs (AMD EPYC).", "icet and the learned potential PET-OMat, search for a special quasirandom structure, and its relaxation to start DFT from, 2 runs (80 atoms): 26 to 35 s each on 4 vCPUs (AMD EPYC).", "HSE06 single point with band energies (80 atoms, 8 k-points, bands at 3 k-points, spin-polarised): 22 min on 32 vCPUs (Intel Xeon).", "Together these used 27 vCPU-hours and 6 s of an H100.", "Its runs, timed or not, include those on its pure end members."]}}